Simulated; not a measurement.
{"formula": "Sr2GeN2", "space_group": "Cmce", "property": "orbital make-up of the electronic states", "method": {"name": "r²SCAN, with Löwdin's projections of the states", "program": "our DFT code", "known_error": "In our tests on 61 crystals, our DFT code and VASP agreed within 0.05 eV on a centre and 1 point on a share nine times in ten, but another choice of orbitals often changes a share by 10 to 60% of itself, and typically moves a centre by 0.1 eV, or by 0.3 for an early metal's d and 0.7 for a metal's p."}, "notes": ["Our DFT code projects the states on free atoms' orbitals, made orthogonal by Löwdin's method, and our own script averages over energy, so counts and shares are approximate.", "A shell's centre is the mean energy of the middle 80% of its filled states, over all its element's atoms, and its marks are the means around their 10% and 90% points. Its count includes its share of the bonds, so a formally empty shell has one too.", "What a shell has below the lowest energy that is counted, as in the 2s bands of N, O and F, is left out, so its count can be short.", "Energies are from the Fermi level, and states are counted down to −12 eV, or −17 for Ge 4s. A shell may have gaps between its marks, so its centre is a mean and needn't be a level. Weight in a distant band can pull a mark far out, and the centre too.", "Densities of states are of both spins, and are converged to about 5%, except beside narrow peaks and in dips. Those at the Fermi level are averaged over about 0.1 eV, so beside a steep edge they take in its tail.", "The rest of the states lies in shells that aren't named, such as most elements' outer s, or in no orbital, as between the atoms. Most metals' empty p shells aren't projected on, so their neighbours' counts and shares take in part of that weight.", "The empty d shell of Sr is projected on for the shares, and not for the counts.", "The d shell of Sr is wide enough to take in part of the neighbours' states, so its weight at the Fermi level can be too high.", "The remaining notes are on the crystal's structure and ground state.", "A real form can lie above another if it is made at high pressure or temperature. DFT can also misrank two forms, as r²SCAN puts rutile above anatase, and hcp Co above bcc."], "caution": "The crystal's structure or ground state is in some doubt; see the notes after the results.", "values": {"filled_shells": {"Ge 4s": {"electrons_per_atom": 1.3, "centre_eV": -8.35, "lower_mark_eV": -14.6, "upper_mark_eV": -3.0}, "Ge 4p": {"electrons_per_atom": 2.0, "centre_eV": -3.34, "lower_mark_eV": -5.4, "upper_mark_eV": -1.2}, "N 2p": {"electrons_per_atom": 4.5, "centre_eV": -2.52, "lower_mark_eV": -4.7, "upper_mark_eV": -1.3}}, "states_at_the_fermi_level_per_eV_per_atom": 0.047, "mean_states_per_eV_per_atom_in_ranges_from_the_fermi_level": {"−1.5 to 0 eV": 0.28, "−0.3 to 0 eV": 0.062, "0 to 0.3 eV": 0.06, "0 to 1.5 eV": 0.083}, "shares_at_the_fermi_level_percent": {"N 2p": 42, "Ge 4p": 24, "Sr 4d": 22, "Ge 4s": 7, "the rest": 5}, "states_at_the_fermi_level_per_eV_per_atom_of_its_element": {"Sr 4d": 0.026, "Ge 4s": 0.016, "Ge 4p": 0.057, "N 2p": 0.05}}, "structure": {"cell": {"a": 5.425, "b": 11.365, "c": 12.2}, "sites": [["Sr", "8f", 0, 0.0481, 0.1422], ["Sr", "8f", 0, 0.144, 0.5588], ["Ge", "8f", 0, 0.2398, 0.3203], ["N", "8f", 0, 0.0794, 0.3586], ["N", "8f", 0, 0.1604, 0.9401]], "relaxed_in": "r²SCAN", "starting_structure": "a calculated one from the Materials Project"}, "ground_state": {"method": "r²SCAN", "program": "our DFT code", "energy_above_hull_meV_per_atom": 7, "magnetic_order": "none"}, "notes_on_the_results": {"notes": ["Within 1.5 eV of the Fermi level the density of states, per eV and atom and averaged over about 0.1 eV, is highest (0.94) at the lower end of that range. Within 1.5 eV of the Fermi level it is lowest (0.040) at −0.05 eV.", "The remaining notes are on the crystal's structure and ground state.", "The crystal lies 7 meV per atom above another structure of this formula, a measured one (COD 1005028) in space group P4_2/mbc.", "The ground state's bands, in r²SCAN, touch or overlap only slightly, and that functional can close a real gap."]}, "run_times": {"this_property": ["Our DFT code, r²SCAN single point with density of states, 2 runs (20 atoms, 147 k-points, 1,176-point k-mesh for the density of states): 63 to 65 s each on 16 vCPUs (AMD EPYC).", "Of these, the runs added for the analysis of the shells (methods run: r²SCAN) used 17 vCPU-minutes.", "Of these, the runs added for the analysis of the Fermi level (methods run: r²SCAN) used 17 vCPU-minutes.", "A calculation may also rest on runs that weren't added for it."]}}